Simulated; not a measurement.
{"formula": "Sr6SnO8", "space_group": "Fm-3m", "property": "point defect", "of": {"defect": "Mn on Sn's site"}, "method": {"name": "HSE06 supercell at one k-point, with the atoms held where r²SCAN left them after a search in PBEsol, and corrected for its size", "program": "VASP 6.6.1, with our DFT code for the band gap and the permittivities, and pydefect 0.10.1 for the correction", "known_error": "Twelve levels of V to Ni in five semiconductors, none an oxide or halide, lay 0.2 eV too near the valence band on average and up to 0.75."}, "notes": ["VASP then ran HSE06 on six of the defect's structures and on the perfect cell, with the atoms held. Those are the states that were stable in r²SCAN or might become so, with any other spin that lay lowest in PBEsol but that neither of the two could hold, and the hybrid hasn't tested any other charge. The valence-band top is the perfect cell's highest level, moved by r²SCAN's step from its k-point to the true top, and the gap of 4.0 eV is HSE06's by our DFT code. These values leave out spin–orbit coupling, which hardly changes the ground state's gap.", "Only the nearest neighbours are listed, so longer bonds may be left out.", "The remaining notes are on the crystal's structure and ground state.", "The gap in r²SCAN is typically 20 to 30% too narrow, by our tests."], "caution": "Some of these results are doubtful; see the notes after them.", "values": {"host_band_gap_eV": 3.97, "stable_charges": [2, 0], "further_charges_may_be_stable": true, "transition_levels": [{"charges": "+2/0", "above_valence_band_eV": 0.03, "below_conduction_band_eV": 3.93}]}, "structure": {"cell": {"a": 10.135}, "sites": [["Sr", "24d", 0, 0.25, 0.25], ["Sn", "4a", 0, 0, 0], ["O", "8c", 0.25, 0.25, 0.25], ["O", "24e", 0.2105, 0, 0]], "relaxed_in": "r²SCAN", "starting_structure": "a calculated one, made by putting other elements into a structure from the Materials Project or the Crystallography Open Database and relaxing it with the learned potential PET-OMat"}, "ground_state": {"method": "r²SCAN", "program": "our DFT code", "energy_above_hull_meV_per_atom": 31, "magnetic_order": "none"}, "notes_on_the_results": {"notes": ["Charges from +3 to −1 were calculated, in a supercell of 60 atoms whose images lie 10.1 Å apart. There, at one mean-value k-point, away from Γ, VASP relaxed 25 defect structures with PBEsol, and then, with r²SCAN, the best at each charge that the defect held. A relaxation stops, often at its first step in the second functional, once it is predicted to gain under 4 meV more in the first or 8 meV in the second, and that gain is counted. One that runs out of steps may have up to 50 meV left. The size correction (after Kumagai and Oba) uses a static permittivity of 12.1.", "As the Fermi level rises through the gap, the defect's charge goes from +2 to 0. (+2/0) lies 0.03 eV above the valence-band top and 3.93 eV below the conduction-band bottom. It takes more than one electron at once, but there the charge +1 lies 0.03 eV higher, so near that a negative U isn't shown. No negative state was found to be stable in the gap.", "Counting from the valence-band top, the study from r²SCAN's energies, in the same gap, has (+2/+1) at 0.40 eV; (+1/0) at 0.77 eV.", "At a charge of +2, with three unpaired electrons and 62% of the atoms' spin on one Mn, it has 6 O at 1.89 to 1.95 Å, where Sn had 6 O at 2.13 Å. At a charge of 0, with three unpaired electrons and 94% of the atoms' spin on one Mn, it has 6 O at 2.00 Å, where Sn had 6 O at 2.13 Å.", "In HSE06 some of the charge is in a band at a charge of −1, so that state is left out.", "At a charge of +3 the run of a structure that isn't among the stable ones in r²SCAN didn't finish soundly, and is left out.", "At a charge of +2, HSE06 leaves a force of 1.0 eV/Å, net of any in the perfect cell, on an atom, so that state might gain up to some tenths of an eV by relaxing.", "Where Mn has a partly filled d or f shell, its levels are less sure, since its structures and spins come from semilocal functionals, and a hybrid too can misplace such a shell. At a charge of +3 a state with two unpaired electrons lay lowest in PBEsol, but had some of its charge in a band. So the one that was kept, with no unpaired electrons, may be an excited state, and that charge more stable than it seems. That near the valence-band top, and at so high a charge, (+2/0) may not lie in the gap at all, given the error of the correction for the cell's size.", "In r²SCAN another spin lay about as low at a charge of +2. The hybrid may not have been run with that spin, so such a charge may be more stable than it seems here.", "In the study in r²SCAN, the last hole at a charge of +2 is bound hardly more deeply, if at all, than one that traps itself in the perfect crystal, which gains 0.61 eV with its self-interaction avoided. So it may belong or pass to the host, and that charge may not be stable. HSE06 often makes so wide a gap too narrow, by a few tenths of an eV or, in the widest, by over 2 eV, so levels may lie further from one edge or both than is given, and one just inside the true gap may be missed."]}, "run_times": {"this_property": ["Our DFT code, r²SCAN single point (15 atoms, 4×4×4 k-mesh): 11 s on 4 vCPUs (Intel Xeon 6975P-C).", "Our DFT code, HSE06 single point (15 atoms, 4×4×4 k-mesh): 19 s on 16 vCPUs (Intel Xeon 6975P-C).", "Our DFT code, r²SCAN single point with band energies (15 atoms, 4×4×4 k-mesh, bands at 4 k-points): 7 s on 4 vCPUs (Intel Xeon Platinum 8488C).", "Our DFT code, r²SCAN DFPT Γ-point phonons, permittivity and Born charges with their ground state (15 atoms, 4×4×4 k-mesh, further k-points of its own for the field's response): 35 s on 16 vCPUs (AMD EPYC).", "pydefect, finite-size charge corrections, 32 runs: 1 to 4 s each on 4 vCPUs, summing to 83 s.", "Its runs, timed or not, include those on the perfect crystal, and the semilocal search for the defect's structures."]}}